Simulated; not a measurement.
{"formula": "CoBe2", "space_group": "Cmcm", "property": "optical response and colour of a metal", "method": {"name": "r²SCAN", "program": "dft", "known_error": "In our tests on 21 metals, its reflectance near 633 nm missed the measured one by 4 percentage points in the median, but by 19 to 28 in copper, TiN and AuAl₂, and in an earlier test by 38 in VN."}, "notes": ["The spectrum is that of independent particles, without local fields or spin–orbit coupling. The free electrons' damping isn't calculated, but taken as 0.1 eV. The transitions between bands are smeared by 0.1 eV, and their lifetimes, which would smooth peaks and dips, are left out.", "A reflectance is a flat surface's at normal incidence, and the colour is that of its mirror reflection in daylight. They and ε are means over polarisations. The film is free-standing and has that mean ε, and the sunlight is AM1.5G. The sphere is far smaller than the wavelength, and a value for a range is a mean over photon energy.", "The lowest plasmon is taken as the first energy at which ε₁ rises through zero with an ε₂ under 2, or under 5 if that zero is sharp. The strongest peak of energy loss can lie far higher. Over 8 eV ε₁ often grazes zero, so the plasmon can be many eV wide, and another zero could have counted. Its energy hasn't been tested against measurement.", "The remaining notes are on the crystal's structure and ground state.", "r²SCAN puts the magnetic metals Cr, Fe and Co too low in energy beside many of their compounds, so one that has been made can seem unstable, most of all where that element is among its competing phases."], "values": {"unscreened_plasma_energy_of_free_electrons_eV": 4.9, "least_unscreened_plasma_energy_over_polarisations_eV": 3.82, "polarisation_of_plasmon_and_onset": "along c", "lowest_plasmon_eV": 22.56, "interband_onset_eV": null, "reflectance_percent": {"450 nm": 50, "550 nm": 52, "633 nm": 51, "650 nm": 50}, "permittivity_at_633_nm": {"ε1": 3.5, "ε2": 20}, "interband_ε2": {"0.5 eV": 24, "0.75 eV": 31, "1 eV": 28, "1.25 eV": 24, "1.5 eV": 18, "2 eV": 20, "3 eV": 14, "5 eV": 11}, "colour_CIELAB": {"L*": 77, "a*": 0, "b*": 1, "C*": 1}, "sunlight_absorbed_by_an_opaque_piece_percent": 44, "daylight_through_a_10_nm_film_percent": 24, "width_of_hyperbolic_range_eV": 0.0, "absorption_of_a_small_sphere_in_water_um2_per_um3": {"400 to 700 nm": 14, "700 to 1350 nm": 6.4}, "mean_interband_ε2_from_800_to_2500_nm": 26}, "structure": {"cell": {"a": 2.598, "b": 10.877, "c": 3.507}, "sites": [["Co", "4c", 0, 0.0943, 0.25], ["Be", "4c", 0, 0.4283, 0.25], ["Be", "4c", 0, 0.7605, 0.25]], "relaxed_in": "r²SCAN", "starting_structure": "a calculated one from the Alexandria database"}, "ground_state": {"method": "r²SCAN", "program": "dft", "energy_above_hull_meV_per_atom": 2, "magnetic_order": "none"}, "notes_on_the_results": {"notes": ["The free electrons' plasma energy is 4.90 eV (4.1 along a, 3.8 along b and 6.4 along c). The plasmon is given for light polarised along c, where the crystal conducts best. That polarisation's ε₁ first rises through zero at 1.55 eV, but with an ε₂ of 15 that is too damped to count as a plasmon. The lowest zero that is sharp, or has little loss, is the plasmon at 22.56 eV.", "Up to 8 eV, the mean ε₂ of the transitions between bands has a local peak of 31 at 0.8 eV. For light polarised along c, the ε₂ of the transitions between bands is already over 1 at 0.3 eV, the lowest energy that is looked at, so no onset is given. A clear window, in which it stays under 1 just above the plasmon, is looked for only where the plasmon lies under 5 eV.", "At 633 nm, depending on the polarisation, it reflects 49% along a, 51% along b and 53% along c, a contrast of 4 points.", "The absorption of a small sphere of it in water has no strong, clear peak between 0.5 and 5 eV, but rises to 49 μm² per μm³ by 5 eV. The sphere's plasmon needs ε₁ near −3.5 and a small ε₂.", "From 1.98 eV to 3.41 eV, ε₁ is negative for one polarisation and positive for another, and that is the widest of several such stretches. But to count as hyperbolic it has to be larger in size than ε₂ in both, and no such range is 0.05 eV wide. Within that stretch it comes nearest at 2.67 eV, where ε is 6.4 + 16i along a, −7.1 + 17i along b and 0.66 + 13i along c."]}, "run_times": {"this_property": ["r²SCAN single point with independent-particle optics (6 atoms, 1,296 k-points, 51 bands, k·p interpolation between the k-points): 94 s on 4 vCPUs (Intel Xeon Platinum 8259CL)."]}}